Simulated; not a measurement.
{"formula": "Cu3Mo2O8(C4H10N2)(OH)2", "space_group": "P-1", "property": "a calculation that gave no result", "of": {"calculation": "magnetocrystalline anisotropy", "settings": {"functional": "r2SCAN", "self-consistent": false}}, "method": {"name": "magnetocrystalline anisotropy, for the crystal as relaxed in r²SCAN+U+rVV10 (U = 2.7 eV on Mo)", "program": "dft"}, "notes": ["The remaining notes are on the crystal's structure and ground state.", "r²SCAN binds monovalent Cu in oxides too weakly against divalent Cu and the metal, by about 0.1 eV for each Cu atom in our test against measurement. So it makes Cu₂O unstable against CuO and Cu, though the real one is stable.", "r²SCAN+U+rVV10 can choose the wrong magnetic order, or give one to a crystal that really has none."], "caution": "The crystal's structure or ground state is in some doubt; see the notes after the results.", "structure": {"cell": {"a": 5.643, "b": 5.658, "c": 9.355, "alpha": 95.13, "beta": 91.89, "gamma": 100.23}, "sites": [["N", "2i", 0.0943, 0.518, 0.6492], ["H", "2i", 0.0776, 0.824, 0.4379], ["H", "2i", 0.0923, 0.1934, 0.3231], ["H", "2i", 0.242, 0.2138, 0.5759], ["H", "2i", 0.2521, 0.637, 0.6386], ["H", "2i", 0.2904, 0.4033, 0.0953], ["H", "2i", 0.275, 0.4777, 0.3771], ["Cu", "1a", 0, 0, 0], ["Cu", "2i", 0.1253, 0.4631, 0.8569], ["Mo", "2i", 0.4692, 0.9451, 0.1843], ["C", "2i", 0.0906, 0.3002, 0.549], ["C", "2i", 0.1036, 0.3598, 0.3932], ["O", "2i", 0.1256, 0.3546, 0.0545], ["O", "2i", 0.141, 0.904, 0.168], ["O", "2i", 0.361, 0.8348, 0.9158], ["O", "2i", 0.427, 0.337, 0.8253], ["O", "2i", 0.4656, 0.929, 0.6412]], "relaxed_in": "r²SCAN+U+rVV10 (U = 2.7 eV on Mo)", "starting_structure": "a measured one from the Crystallography Open Database"}, "ground_state": {"method": "r²SCAN+U+rVV10", "program": "dft", "energy_above_hull_meV_per_atom": 199, "magnetic_order": "antiferromagnetic"}, "notes_on_the_results": {"notes": ["The anisotropy is not settled, since second variation couldn't be solved, and self-consistent runs alone aren't made for an order of so low a symmetry. The finest k-mesh has 16 points, with a smearing of 0.05 eV.", "The remaining notes are on the crystal's structure and ground state.", "The crystal has moments on Cu, which has no U, and in our tests on such compounds the gap in r²SCAN+U+rVV10 was typically a third of HSE06's."]}, "run_times": {"this_calculation": ["r²SCAN single point with force-theorem magnetic anisotropy, stopped by an error (66 atoms, 16 k-points, spin-polarised): 98 s on 16 vCPUs (AMD EPYC).", "r²SCAN single point (66 atoms, 16 k-points, spin-polarised): 45 s on 16 vCPUs (AMD EPYC).", "pymatgen, Ewald sums of magnetic dipoles: 1 s on 4 vCPUs (AMD EPYC).", "Together these used 38 vCPU-minutes."]}}